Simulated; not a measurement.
{"formula": "As2TeSe2", "space_group": "R-3m", "property": "refractive index and optical absorption", "method": {"name": "r²SCAN+rVV10 by independent particles, moved to HSE06's gap, without excitons, local fields, phonons or spin–orbit coupling", "program": "dft", "known_error": "In our tests on 54 crystals with direct gaps over 1.2 eV, it missed the refractive index measured below the gap by 3% on average, while Abbe numbers were about a quarter too high, and absorption near the edge was often only half the measured."}, "notes": ["Local fields would lower the index and the absorption most for light polarised perpendicular to its layers. In our tests on four layered semiconductors, that index less the one within the layers was 0.2 to 0.6 too high, so a large birefringence may be half the real one, and a small one many times too small or of the wrong sign. If p, d or f levels of Te form a band edge, spin–orbit coupling mixes them, which can shrink the spread between polarisations.", "Coordinates of k are in the reciprocal axes of the conventional cell."], "caution": "Some of these results are doubtful; see the notes after them.", "values": {"refractive_index_at_long_wavelengths": 6.21, "electronic_permittivity": 38.6, "refractive_index_at_589_nm": 6.8, "refractive_index_at_589_nm_by_polarisation": {"across c": 6.47, "along c": 7.58}, "birefringence_at_long_wavelengths": 0.579, "birefringence_at_589_nm": 1.112, "abbe_number": null, "onset_of_direct_absorption_at_1_per_μm_eV": 0.64, "onset_above_band_gap_eV": 0.06, "onset_of_direct_absorption_at_10_per_μm_eV": 1.06, "direct_absorption_at_589_nm_per_μm": 100, "efficiency_of_an_ideal_solar_cell_0.5_μm_thick_by_direct_absorption_percent": 17.9}, "structure": {"cell": {"a": 3.872, "c": 28.462}, "sites": [["As", "6c", 0, 0, 0.4009], ["Te", "3a", 0, 0, 0], ["Se", "6c", 0, 0, 0.2161]], "relaxed_in": "r²SCAN+rVV10", "starting_structure": "a calculated one from the Alexandria database"}, "ground_state": {"method": "r²SCAN+rVV10", "program": "dft", "energy_above_hull_meV_per_atom": 72, "magnetic_order": "none"}, "notes_on_the_results": {"notes": ["Every transition is moved up by 0.25 eV, which makes the least direct gap 0.59 eV, as in HSE06. That is also its band gap.", "The transition across r²SCAN+rVV10's least direct gap, at a point near k = (0, 0.1, 1.22), is allowed: its Kane energy 2|p|²/m is 1.05 eV, as a mean over polarisations (0.00 across c and 3.2 along c).", "Some polarisation reaches 1 per μm at 0.59 eV, and at 0.78 eV all of them do, a spread of 0.19 eV. By axis, it is first reached at 0.78 eV across c and 0.59 eV along c.", "Up to 8 eV, the mean ε₂, smoothed, has a peak of 62 at 2.2 eV.", "Light of 589 nm lies above the direct gap, so the index there is the real part of a complex one, which we haven't tested and which can change fast with the wavelength. The mean index doesn't rise from 656 nm to 486, where it is 6.42 and 4.24, so it has no Abbe number.", "Sunlight (AM1.5G) offers 62.8 mA/cm² above the band gap of 0.59 eV, of which a film 500 nm thick on a mirror, with no reflection at its front, absorbs 60.7. With only the radiative loss of a perfect absorber with that gap, a film's efficiency would be 17.9%.", "Spin–orbit coupling, which is left out, narrows the least direct gap by 0.06 eV, and may move the onsets by as much.", "The onsets share the error of HSE06's gap. In our tests on 27 semiconductors to which it gave under 1 eV, HSE06 missed the measured gap by 0.2 eV on average.", "The remaining notes are on the crystal's structure and ground state.", "Another structure of this formula, one built by analogy with a form of Sb₂TeSe₂, in space group R3m, lies 51 meV per atom below the crystal.", "In r²SCAN+rVV10, a gap as narrow as this crystal's is often half the real one, or less."]}, "run_times": {"this_property": ["HSE06 single point with band energies (5 atoms, 121 k-points, bands at 5 k-points): 23 s on 16 vCPUs (AMD EPYC).", "r²SCAN+rVV10 single point with independent-particle optics, 2 runs (5 atoms, 338 k-points): 17 s (1 k-point for the optics, 8 empty bands) and 43 min (24 empty bands) on 4 vCPUs (AMD EPYC).", "Together these used 3.0 vCPU-hours."]}}